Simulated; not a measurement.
{"formula": "Hg2ZnS3", "space_group": "P3m1", "property": "relaxed structure and formation energy", "method": {"name": "r²SCAN", "program": "our DFT code", "known_error": "On compounds other than oxides and halides in our tests, it missed measured formation enthalpies by 0.06 eV per atom and volumes by 1.6% on average. Its competing phases and elements may have used any of our builds. Put on one zero, their energies agreed within 0.13 meV per atom in nine of ten, but about one magnetic run in fifty ended in another state."}, "notes": ["A learned potential took the relaxation's first steps, and DFT finished it. No distortion of lower symmetry was looked for, except any that an order of spins or orbitals brings, so the crystal may be unstable against one.", "The values with spin–orbit coupling rest on a further run, with no atom moved. All the others leave it out. In our tests on six compounds, our DFT code and VASP differed by 0.01 eV per atom on average in the coupling's effect on the formation energy.", "The hull is built from a list of measured and predicted phases of these elements, in the same method. Most of those were relaxed by a learned potential and then loosely by DFT, which in a few left the potential's cell as it was.", "A label such as Hg1 counts that element's sites, in the structure's order.", "The formation energy is relative to solid Hg, hcp Zn and orthorhombic S₈.", "Our list of phases has no other structure of this formula, so none was compared."], "caution": "Some of these results are doubtful; see the notes after them.", "values": {"formation_energy_eV_per_atom": -0.432, "energy_above_hull_meV_per_atom": 55, "cohesive_energy_eV_per_atom": 2.31, "band_gap_eV": 0.38, "gap_is_direct": true, "least_direct_gap_eV": 0.38, "density_g_per_cm3": 6.56, "volume_Å3_per_atom": 23.74, "magnetic_order": "none", "formation_energy_with_spin_orbit_eV_per_atom": -0.444, "band_gap_with_spin_orbit_eV": 0.35, "least_direct_gap_with_spin_orbit_eV": 0.35, "dimensions_of_bonding": 3, "is_polar": true, "nearest_neighbours_Å": {"Zn–S": 2.32, "Hg–S": 2.52}, "neighbours": {"Hg1": "4 S (1 at 2.52 and 3 at 2.54 Å) [HgS₄ tetrahedron, angles 105 to 113°]", "Hg2": "4 S (1 at 2.54 and 3 at 2.55 Å) [HgS₄ tetrahedron, angles 105 to 114°]", "Zn": "4 S (1 at 2.32 and 3 at 2.43 Å) [ZnS₄ tetrahedron, angles 106 to 113°]", "S1": "4 Hg (1 at 2.52 and 3 at 2.55 Å)", "S2": "3 Zn at 2.43 Å and 1 Hg at 2.54 Å", "S3": "1 Zn at 2.32 Å and 3 Hg at 2.54 Å"}, "shortest_distances_of_other_pairs_Å": {"Hg–Zn": 3.96}, "lowest_mixture_of_other_formulas": [{"formula": "HgS", "space_group": "P3_221", "share_of_atoms": 0.667, "formation_energy_eV_per_atom": -0.24, "structure_is_from": "the Materials Project"}, {"formula": "ZnS", "space_group": "F-43m", "share_of_atoms": 0.333, "formation_energy_eV_per_atom": -0.982, "structure_is_from": "the Materials Project"}], "energy_above_that_mixture_meV_per_atom": 55}, "structure": {"cell": {"a": 4.041, "c": 10.07}, "sites": [["Hg", "1a", 0, 0, 0], ["Hg", "1b", "1/3", "2/3", 0.3522], ["Zn", "1c", "2/3", "1/3", 0.67], ["S", "1a", 0, 0, 0.2503], ["S", "1b", "1/3", "2/3", 0.6041], ["S", "1c", "2/3", "1/3", 0.9]], "relaxed_in": "r²SCAN", "before_relaxation": {"source": "a calculated one from the Alexandria database", "space_group": "P3m1", "cell": {"a": 4.095, "c": 10.154}, "sites": [["Hg", "1a", 0, 0, 0], ["Hg", "1b", "1/3", "2/3", 0.352], ["Zn", "1c", "2/3", "1/3", 0.6709], ["S", "1a", 0, 0, 0.2516], ["S", "1b", "1/3", "2/3", 0.6051], ["S", "1c", "2/3", "1/3", 0.9016]]}}, "notes_on_the_results": {"notes": ["With a gap as narrow as this crystal's, r²SCAN can put the wrong valley lowest, as it does in Ge.", "Through its 4 S, each Hg shares corners with 9 Hg (Hg–S–Hg 105 to 114°) and 3 Zn. Through its 4 S, Zn shares corners with 6 Hg and 6 Zn (Zn–S–Zn 113°).", "No moments survive from a start with parallel spins.", "The band gap is direct, at Γ.", "Spin–orbit coupling changes the gap by at most a third, and on average narrows the direct gaps by under a third of the least one, so the bands are taken not to be inverted by it.", "In r²SCAN, a gap as narrow as this crystal's is often half the real one, or less."]}, "run_times": {"relaxation_and_ground_state": ["The learned potential PET-MAD, first guess at the structure, which DFT may not use (6 atoms): 12 s on 4 vCPUs (Intel Xeon).", "Our DFT code, r²SCAN single point, 6 runs (6 atoms): from 6 s (72 k-points, light settings) to 11 s (400 k-points) on 4 vCPUs (AMD EPYC), summing to 48 s.", "Our DFT code, r²SCAN relaxation (6 atoms, 144 k-points, 4 steps): 10 s on 4 vCPUs (AMD EPYC).", "Our DFT code, r²SCAN single point with band energies, 4 runs (6 atoms, 192 k-points): from 8 s (bands at 12 k-points) to 18 s (bands at 110 k-points) on 4 vCPUs (AMD EPYC), summing to 45 s.", "Our DFT code, r²SCAN+SOC single point with band energies (6 atoms, 72 k-points, bands at 8 k-points): 15 s on 4 vCPUs (AMD EPYC).", "Our DFT code, r²SCAN+SOC single point with band energies (6 atoms, 72 k-points, with a search for the band edges over many further k-points): 22 s on 16 vCPUs (Intel Xeon).", "Together these used 15 vCPU-minutes."]}}